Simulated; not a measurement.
{"formula": "La3CmO7", "space_group": "Cmcm", "property": "refractive index and optical absorption", "method": {"name": "r²SCAN by independent particles, moved to HSE06's gap, without excitons, local fields, phonons or spin–orbit coupling", "program": "dft", "known_error": "We have no test on magnets, and in our tests on 54 other crystals with direct gaps over 1.2 eV, it missed the refractive index measured below the gap by 3% on average."}, "notes": ["The onsets share the error of HSE06's gap. We have no test on such magnets, and in our tests on four magnetic dioxides of actinides HSE06 missed the measured gap by 0.3 eV on average.", "The remaining notes are on the crystal's structure and ground state.", "Nearly all the compounds of Cm from which the hull is built are copies of like elements' compounds, so a missing competing phase is likelier than usual.", "A partly filled 5f shell has several states in r²SCAN, and a calculation can end in one that is up to 0.1 eV per atom above the lowest, with another gap and another ranking of the magnetic orders.", "The ground state's moments on curium are the spins alone, without the orbital moments that spin–orbit coupling brings. The real moments on curium, and their order, may be quite different, or they may vanish.", "r²SCAN puts the filled 5f levels of curium too high and the empty ones too low, so the real gap may be much wider than r²SCAN's, as it was by 1.5 to 2 eV in our tests of three dioxides.", "r²SCAN can choose the wrong magnetic order, or give one to a crystal that really has none."], "caution": "The crystal's structure or ground state is in some doubt; see the notes after the results.", "structure": {"cell": {"a": 7.821, "b": 11.23, "c": 8.085}, "sites": [["La", "4a", 0, 0, 0], ["La", "8g", 0.2329, 0.2661, 0.25], ["Cm", "4b", 0, 0.5, 0], ["O", "4c", 0, 0.1331, 0.25], ["O", "4c", 0, 0.413, 0.25], ["O", "4c", 0, 0.8715, 0.25], ["O", "16h", 0.2027, 0.3779, 0.5276]], "relaxed_in": "r²SCAN", "starting_structure": "a guess, made by putting other elements into another crystal's structure, with its cell estimated from like compounds, by learned potentials and a fit to DFT's volumes"}, "values": {"refractive_index_at_long_wavelengths": 2.25, "electronic_permittivity": 5.08, "refractive_index_at_589_nm": 2.37, "refractive_index_at_589_nm_by_polarisation": {"along a": 2.52, "along b": 2.49, "along c": 2.21}, "birefringence_at_long_wavelengths": 0.202, "birefringence_at_589_nm": 0.309, "abbe_number": null, "onset_of_direct_absorption_at_1_per_μm_eV": 1.39, "onset_above_band_gap_eV": 0.23, "onset_of_direct_absorption_at_10_per_μm_eV": 2.73, "direct_absorption_at_589_nm_per_μm": 9.4, "efficiency_of_an_ideal_solar_cell_0.5_μm_thick_by_direct_absorption_percent": 24.0}, "ground_state": {"method": "r²SCAN", "program": "dft", "energy_above_hull_meV_per_atom": 1, "magnetic_order": "ferromagnetic", "kind_of_order_is_decided_in_this_method": false}, "notes_on_the_results": {"notes": ["Every transition is moved up by 0.99 eV, which makes the least direct gap 1.19 eV, as in HSE06. The band gap in HSE06 is 1.16 eV, and without phonons nothing is absorbed between the two.", "The transition across r²SCAN's least direct gap, at Γ, is forbidden or nearly so: its Kane energy 2|p|²/m is under 0.01 eV. No transition at that point up to 3.0 eV higher has a mean Kane energy of 1 eV.", "Some polarisation reaches 1 per μm at 1.32 eV, and at 1.50 eV all of them do, a spread of 0.18 eV. By axis, it is first reached at 1.35 eV along a, 1.32 eV along b and 1.50 eV along c.", "Up to 8 eV, the mean ε₂, smoothed by 0.1 eV, has peaks of 0.51 at 1.5 eV, 2.1 at 3.1 eV, 3.0 at 4.6 eV and 3.2 at 5.4 eV.", "Light of 589 nm lies above the direct gap, so the index there is the real part of a complex one, which we haven't tested and which can change fast with the wavelength. The mean index doesn't rise from 656 nm to 486, where it is 2.45 and 2.40, so it has no Abbe number.", "Sunlight (AM1.5G) offers 41.8 mA/cm² above the band gap of 1.16 eV, of which a film 500 nm thick on a mirror, with no reflection at its front, absorbs 30.3. With only the radiative loss of a perfect absorber with that gap, a film's efficiency would be 24.0%. That is as uncertain as the absorption near the edge.", "The shift exceeds the gap that it corrects, so the strength of the absorption near the edge is uncertain. Where that absorption is strong, the index is uncertain too, even at long wavelengths. In a magnet one shift for all transitions is crude, and those within an ion's own shell, which colour many such crystals, are missing. If p, d or f levels of Cm form a band edge, spin–orbit coupling mixes them, which can brighten a weak or forbidden transition, though not one that parity forbids, and can shrink the spread between polarisations. r²SCAN misplaces the f levels of La and Cm, so the transitions from or to them are unreliable.", "The remaining notes are on the crystal's structure and ground state.", "The magnetic order is undecided, since the lowest states are too close to rank with confidence.", "The gap depends on the order: in r²SCAN and on the same k-points, another state, with opposed spins and no net moment, has a gap that is 0.57 eV wider."]}, "run_times": {"this_property": ["HSE06 single point with band energies (22 atoms, 3×3×3 k-mesh, bands at 7 k-points, spin-polarised): 15 min on 16 vCPUs (Intel Xeon).", "PBEsol+U single point, 2 runs (22 atoms, 8 k-points, spin-polarised): 34 to 35 s each on 4 vCPUs (Intel Xeon).", "PBEsol+U search for the lowest filling of the orbitals (22 atoms, 8 k-points, spin-polarised, light settings): 27 s on 4 vCPUs (Intel Xeon).", "HSE06 single point (22 atoms, 3×3×3 k-mesh, spin-polarised): 4.4 min on 16 vCPUs (Intel Xeon).", "r²SCAN single point with independent-particle optics, 2 runs (22 atoms, 128 k-points, spin-polarised): 70 s (1 k-point for the optics, 122 empty bands) and 15 min (169 empty bands, k·p interpolation between the k-points) on 16 vCPUs (Intel Xeon).", "Together these used 9.5 vCPU-hours."]}}